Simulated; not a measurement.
{"formula": "CrSeCl", "space_group": "P3m1", "property": "effective masses", "method": {"name": "r²SCAN+rVV10 without spin–orbit coupling or phonons, as the bare bands' conductivity masses, averaged over each edge's carriers at 300 K", "program": "The DFT code and BoltzTraP2 26.3.1", "known_error": "We have no test on magnets, whose masses depend strongly on the functional."}, "notes": ["A carrier's mass is the harmonic mean over directions.", "The distance to the next band is the least at one k-point, among the states within 0.1 eV of the edge.", "A density-of-states mass is that of one band with both spins which would hold as many carriers.", "The moments are held in their order, which a real crystal may have lost at 300 K. Another order, even of nearly the same energy, can halve or double a heavy mass.", "Coordinates of k are in the reciprocal axes of the conventional cell.", "The remaining notes are on the crystal's structure and ground state.", "Without a U, the gap in r²SCAN+rVV10 of a compound with moments on an open d shell can be several times too narrow.", "r²SCAN+rVV10 can choose the wrong magnetic order, or give one to a crystal that really has none."], "caution": "Some of these results are doubtful; see the notes after them.", "structure": {"cell": {"a": 3.522, "c": 5.989}, "sites": [["Cr", "1a", 0, 0, 0], ["Se", "1b", "1/3", "2/3", 0.2305], ["Cl", "1c", "2/3", "1/3", 0.7604]], "relaxed_in": "r²SCAN+rVV10", "starting_structure": "a calculated one from the Alexandria database"}, "values": {"electron_mass_mₑ": 1.3, "electron_masses_by_direction_mₑ": {"in the ab plane": 1.1, "along c": 1.5}, "electron_density_of_states_mass_mₑ": 3.3, "effective_density_of_conduction_states_at_300_K_per_cm3": 1.5e+20, "conduction_bottom_at": "near k = (0.28, 0.28, 0)", "distance_to_the_next_conduction_band_of_its_spin_eV": 0.25, "distance_to_the_conduction_bottom_of_the_other_spin_eV": 0.56, "hole_mass_mₑ": 2.9, "hole_masses_by_direction_mₑ": {"in the ab plane": 2.5, "along c": 4.1}, "hole_density_of_states_mass_mₑ": 6.6, "effective_density_of_valence_states_at_300_K_per_cm3": 4.3e+20, "valence_top_at": "near k = (0, 0.2, 0.26)", "distance_to_the_next_valence_band_of_its_spin_eV": 0.0, "distance_to_the_valence_top_of_the_other_spin_eV": 0.09}, "ground_state": {"method": "r²SCAN+rVV10", "program": "dft", "energy_above_hull_meV_per_atom": 0, "magnetic_order": "ferromagnetic"}, "notes_on_the_results": {"notes": ["HSE06 puts the valence top at Γ, so the holes' masses may differ from these.", "The remaining notes are on the crystal's structure and ground state.", "The crystal's relaxation began in space group Cm with 3 atoms in the primitive cell, and ended within 0.03 Å of the higher symmetry of space group P3m1."]}, "run_times": {"this_property": ["r²SCAN+rVV10 single point with band energies, 6 runs (3 atoms, 576 k-points, spin-polarised): from 18 s (bands at 2 k-points) to 77 s (bands at 320 k-points) on 4 vCPUs, summing to 3.6 min.", "BoltzTraP2, band interpolation and Boltzmann transport (3 atoms, 7 bands, 613 irreducible k-points): 18 s on 4 vCPUs (AMD EPYC).", "Together these used 15 vCPU-minutes."]}}